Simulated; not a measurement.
{"formula": "Sr3Ga3TaSi2O14", "space_group": "P321", "property": "relaxed structure and ground state", "method": {"name": "r²SCAN+rVV10", "program": "dft", "spin_orbit_shift_from": {"band gap": "r²SCAN+rVV10+SOC", "formation energy": "r²SCAN+rVV10+SOC"}, "in_general": "The crystal is relaxed with density functional theory in a plane-wave PAW code, using r²SCAN+rVV10, with spin. That is r²SCAN, a meta-GGA functional, with the nonlocal rVV10 term for dispersion forces. DFT starts from a learned potential's guess (PET-MAD or PET-OMat) where that lies near the starting structure, and from the starting structure too where the guess goes far. A few collinear magnetic orders are tried wherever a moment survives, and the relaxation keeps the starting symmetry unless such an order lowers it. All this is at 0 K, for perfectly ordered crystals, without zero-point energy, spin–orbit coupling or a Hubbard U."}, "structure": {"cell": {"a": 8.266, "c": 5.066}, "sites": [["Sr", "3e", 0.4295, 0, 0], ["Ga", "3f", 0.747, 0, 0.5], ["Ta", "1a", 0, 0, 0], ["Si", "2d", "1/3", "2/3", 0.5365], ["O", "2d", "1/3", "2/3", 0.2214], ["O", "6g", 0.0931, 0.2222, 0.2316], ["O", "6g", 0.1673, 0.6941, 0.6708]], "relaxed_in": "r²SCAN+rVV10", "starting_structure": "a measured one from the Crystallography Open Database", "before_relaxation": {"space_group": "P321", "cell": {"a": 8.293, "c": 5.078}, "sites": [["Sr", "3e", 0.4292, 0, 0], ["Ga", "3f", 0.7464, 0, 0.5], ["Ta", "1a", 0, 0, 0], ["Si", "2d", "1/3", "2/3", 0.5341], ["O", "2d", "1/3", "2/3", 0.219], ["O", "6g", 0.0945, 0.2208, 0.2307], ["O", "6g", 0.1675, 0.6933, 0.669]]}}, "values": {"volume_Å3_per_atom": 13.03, "density_g_per_cm3": 5.17, "formation_energy_eV_per_atom": -2.973, "cohesive_energy_eV_per_atom": 6.14, "band_gap_eV": 4.71, "least_direct_gap_eV": 4.78, "formation_energy_with_spin_orbit_eV_per_atom": -2.973, "band_gap_with_spin_orbit_eV": 4.7, "magnetic_order": "none"}, "measured": ["Measured at an unlisted temperature: a = 8.293 Å and c = 5.078 Å (Takeda et al., Materials Research Bulletin 35, 245, 2000; COD 1526739). The relaxed volume is 0.9% smaller. In the measured cell, the relaxed fractional coordinates put every atom within 0.03 Å of its measured place."], "notes_on_the_results": {"notes": ["Relaxed Sr₃Ga₃TaSi₂O₁₄: space group P321, 23 atoms in the primitive cell, 13.03 Å³ per atom, 5.17 g/cm³", "Neighbours: Sr has 8 O at 2.49 to 2.90 Å. Ga has 4 O (2 at 1.82 and 2 at 1.86 Å) [GaO₄ tetrahedron, angles 104 to 129°]. Ta has 6 O at 1.98 Å [TaO₆ octahedron, angles 86 to 98°]. Si has 4 O (1 at 1.60 and 3 at 1.65 Å) [SiO₄ tetrahedron, angles 104 to 114°]. O1 has 1 Si at 1.60 Å and 3 Sr at 2.70 Å. O2 has 1 Ga at 1.82 Å, 1 Ta at 1.98 Å (Ga–O–Ta 119°) and 1 Sr at 2.49 Å. O3 has 1 Si at 1.65 Å, 1 Ga at 1.86 Å (Si–O–Ga 128°) and 2 Sr at 2.54 and 2.90 Å. The shortest Ga–Si distance is 3.15 Å, Ga–Ta 3.28 Å, Sr–Si 3.40 Å, Sr–Ta 3.55 Å, Ga–Ga 3.62 Å and Sr–Ga 3.65 Å.", "Formation energy: −2.973 eV per atom, from fcc Sr (space group Fm-3m, ferromagnetic in r²SCAN+rVV10, unlike the real metal; the moments lower it by about 8 meV per atom), α-Ga (space group Cmce), bcc Ta (space group Im-3m), Si (space group Fd-3m) and O₂ molecules.", "Magnetism: no moments survive from a start with parallel spins.", "Band gap (r²SCAN+rVV10): 4.71 eV, indirect, from a point near k = (0, 0, 0.33) to Γ. The least direct gap is 4.78 eV, at Γ. Here k is in the reciprocal axes of the conventional cell.", "Band gap in r²SCAN+rVV10, with spin–orbit coupling: 4.70 eV, against 4.71 eV without it. With it the least direct gap is 4.77 eV.", "In r²SCAN+rVV10 the coupling hardly changes the formation energy."]}, "run_times": {"this_calculation": ["r²SCAN+rVV10 single point, 2 runs (23 atoms, 36 k-points): 13 s and 24 s (spin-polarised) on 4 vCPUs (AMD EPYC).", "r²SCAN+rVV10 single point (23 atoms, 180 k-points): 21 s on 16 vCPUs (AMD EPYC).", "r²SCAN+rVV10 relaxation (23 atoms, 36 k-points, 6 steps): 9 s on 16 vCPUs (AMD EPYC).", "r²SCAN+rVV10 single point with band energies, 2 runs (23 atoms, 36 k-points): 13 s (bands at 35 k-points) and 19 s (bands at 57 k-points) on 16 vCPUs (Intel Xeon).", "r²SCAN+rVV10+SOC single point with band energies (23 atoms, 36 k-points, bands at 10 k-points): 42 s on 16 vCPUs (AMD EPYC).", "Together these used 30 vCPU-minutes."]}}